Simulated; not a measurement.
{"formula": "Ge2TeSe", "space_group": "R-3m", "property": "infrared spectrum", "method": {"name": "r²SCAN, from the harmonic vibrations at Γ and the Born charges", "program": "dft", "known_error": "In our tests of r²SCAN on 200 measured infrared and Raman lines of 41 crystals, half of the frequencies were within 1.6% and nine in ten within 7%, soft ones worst, but no intensity was compared with a measurement."}, "notes": ["By symmetry, the optical modes are A1g + Eg, seen in Raman spectra alone; and 2A2u + 2Eu, seen in infrared spectra alone.", "The lines are at their harmonic, transverse frequencies, and a negative one is imaginary. Stability away from Γ wasn't calculated. Intensities are areas, averaged over directions and for a mole of the formula as it's written. A relative one has the largest as 100, and is null where symmetry forbids the line. Brackets give the direction of the field that is absorbed. Only the main shares of the kinetic energy are given.", "The remaining notes are on the crystal's structure and ground state.", "The ground state's two gaps alone don't show whether spin–orbit coupling has inverted the bands.", "With spin–orbit coupling a gap in r²SCAN is usually too narrow, unless the bands are inverted, so it needn't be nearer the real one than the gap without."], "caution": "Some of these results are doubtful; see the notes after them.", "values": {"infrared_active_lines": 4, "strongest_line_cm-1": null}, "structure": {"cell": {"a": 4.108, "c": 20.02}, "sites": [["Ge", "6c", 0, 0, 0.2447], ["Te", "3a", 0, 0, 0], ["Se", "3b", 0, 0, 0.5]], "relaxed_in": "r²SCAN", "starting_structure": "a calculated one from the Materials Project"}, "ground_state": {"method": "r²SCAN", "program": "dft", "energy_above_hull_meV_per_atom": 97, "magnetic_order": "none"}, "notes_on_the_results": {"notes": ["In r²SCAN the gap is only 0.28 eV, under the 0.3 eV that we ask of an infrared spectrum. So the spectrum's numbers are only as calculated, and the instability is unsure too. None but the number of lines counts as a value.", "The mode at 124i cm⁻¹ would give the strongest line if its frequency were real.", "The Born charges, as means over directions and each element's atoms, are 8.63 for Ge, −8.02 for Te and −9.25 for Se.", "An imaginary frequency means that in r²SCAN the crystal would distort along that vibration. Moving the atoms along the vibration at 124i cm⁻¹ would lower the space group to Cm or C2, or further, depending on how its components are combined.", "Spin–orbit coupling may invert the bands, and these values, which leave it out, could then be far off.", "The remaining notes are on the crystal's structure and ground state.", "In r²SCAN, a gap as narrow as this crystal's is often half the real one, or less."]}, "run_times": {"this_property": ["r²SCAN DFPT Γ-point phonons, permittivity and Born charges with their ground state (4 atoms, 500 k-points, 1,372-point k-mesh for the density and further k-points of its own for the field's response): 2.1 min on 16 vCPUs (AMD EPYC)."]}}